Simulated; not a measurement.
{"formula": "SrCu2OSe", "space_group": "Cmcm", "property": "Bader charges", "method": {"name": "r²SCAN, with Bader's analysis of the density", "program": "our DFT code", "known_error": "In our tests on over 100 crystals, our DFT code's and VASP's mean charges of an element differed by 0.01 e in the median, and by about 0.3 e at most, in perchlorates, where our DFT code's match a calculation with all the electrons."}, "notes": ["A Bader charge is not an oxidation state: in a salt it's usually smaller, and in an alloy it also counts how the atoms share the space.", "Our own script averages the atoms' charges, and gives any maximum of the density on a bond between two like atoms of a non-metal or metalloid to those atoms.", "Electrons between the atoms, as in an electride, count as an atom's unless the density has a maximum there.", "The remaining notes are on the crystal's structure and ground state.", "r²SCAN binds monovalent Cu in oxides too weakly against divalent Cu and the metal, by about 0.1 eV for each Cu atom in our test against measurement. So it makes Cu₂O unstable against CuO and Cu, though the real one is stable.", "r²SCAN puts Cu's and Ag's filled d levels too high, so such a compound's gap is typically 0.6 to 1.1 eV too narrow, and can close."], "values": {"mean_charges_e": {"Sr": 1.53, "Cu": 0.4, "O": -1.39, "Se": -0.95}, "mean_basin_volumes_Å3": {"Sr": 17.1, "Cu": 13.0, "O": 14.2, "Se": 22.7}}, "structure": {"cell": {"a": 3.767, "b": 11.75, "c": 7.24}, "sites": [["Sr", "4c", 0, 0.4666, 0.25], ["Cu", "8f", 0, 0.168, 0.058], ["O", "4a", 0, 0, 0], ["Se", "4c", 0, 0.7375, 0.25]], "relaxed_in": "r²SCAN", "starting_structure": "a calculated one from the Alexandria database"}, "ground_state": {"method": "r²SCAN", "program": "our DFT code", "energy_above_hull_meV_per_atom": 92, "magnetic_order": "none"}, "run_times": {"this_property": ["Our DFT code, r²SCAN single point with Bader charges (10 atoms, 540 k-points): 35 s on 4 vCPUs (AMD EPYC)."]}}